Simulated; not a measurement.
{"formula": "CsHgCl3", "space_group": "Pm-3m", "property": "plasma frequency and Fermi velocity", "method": {"name": "r²SCAN+rVV10", "program": "The DFT code and BoltzTraP2 26.3.1", "known_error": "In our tests on 28 metals, its plasma frequencies missed the measured ones by 13% in the median and were mostly too high, most of all in the magnets Fe and FeSn, at 1.7 and 2.6 times the measured."}, "notes": ["BoltzTraP2 interpolated the bands from 146 irreducible k-points. The sums over the Fermi surface are at 300 K, without spin–orbit coupling. The plasma frequency is Drude's, unscreened. All electrons are taken to have one mean free path λ, which isn't calculated. Correlations that make electrons heavier are left out.", "The remaining notes are on the crystal's structure and ground state.", "A real form can lie above another if it is made at high pressure or temperature. DFT can also misrank two forms, as r²SCAN puts rutile above anatase, and hcp Co above bcc."], "caution": "Some of these results are doubtful; see the notes after them.", "structure": {"cell": {"a": 5.281}, "sites": [["Cs", "1a", 0, 0, 0], ["Hg", "1b", 0.5, 0.5, 0.5], ["Cl", "3c", 0, 0.5, 0.5]], "relaxed_in": "r²SCAN+rVV10", "starting_structure": "a calculated one from the Materials Project"}, "values": {"plasma_frequency_eV": 0.53, "rms_fermi_velocity_1e5_m_per_s": 2.92, "resistivity_times_mean_free_path_1e-16_ohm_m2": 662}, "ground_state": {"method": "r²SCAN+rVV10", "program": "dft", "energy_above_hull_meV_per_atom": 7, "magnetic_order": "none"}, "notes_on_the_results": {"notes": ["On their own k-mesh, these sums have 0.037 states per eV and atom at the Fermi level.", "In this method it has few carriers, whose number rests on a slight overlap of the bands, so these figures are only rough.", "The remaining notes are on the crystal's structure and ground state.", "The crystal lies 7 meV per atom above another structure of this formula, one from the Materials Project in space group P3_2.", "The ground state's bands, in r²SCAN+rVV10, touch or overlap only slightly, and that functional can close a real gap."]}, "run_times": {"this_property": ["r²SCAN+rVV10 single point with band energies, 3 runs (5 atoms, 500 k-points): from 9 s (bands at 28 k-points) to 9 s (bands at 146 k-points) on 4 vCPUs (AMD EPYC), summing to 27 s.", "r²SCAN+rVV10 single point with band energies, 2 runs (5 atoms, 500 k-points, bands at 320 k-points): 8 to 9 s each on 16 vCPUs (AMD EPYC).", "BoltzTraP2, band interpolation and Boltzmann transport, 3 runs (5 atoms, 3 bands): from 3 s (28 irreducible k-points) to 3 s (146 irreducible k-points) on 4 vCPUs, summing to 9 s.", "Together these used 6.9 vCPU-minutes."]}}